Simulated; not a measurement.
{"formula": "NaLuS2", "space_group": "R-3m", "property": "the gap in a hybrid whose exact exchange follows the crystal's screening at every distance", "method": {"name": "a range-separated dielectric-dependent hybrid, starting from the crystal as relaxed in r²SCAN", "program": "dft", "run_in": "DD-RSH-CAM with spin–orbit coupling", "in_general": "DD-RSH-CAM (Chen et al., 2018, Phys. Rev. Materials 2, 073803) has full exact exchange at short range, and at long range a share 1/ε∞, by r²SCAN. Elements beyond Ni bring spin–orbit coupling, except beside some lanthanides. Zero-point motion is omitted. On 37 semiconductors without O or Cu, at measured cells, its mean error was 0.16 eV, and plain HSE06's 0.22. Many oxides' gaps are 0.5 to 1 eV too wide. The DFT code gives the permittivity, the screening and the levels. Our own scripts fit the range, and find the band edges, taking levels between the k-mesh's points from a like hybrid of shorter range."}, "notes": ["The DFT code calculated the crystal as relaxed in r²SCAN, with no atom moved, and made its orbitals self-consistent in the dielectric-dependent hybrid DD-RSH-CAM. Here its share of exact exchange falls from 100% at short range to 20.7% at long range, and the rest is PBE's. The share is half way down when two electrons are 0.38 Å apart."], "values": {"band_gap_by_DD-RSH-CAM_in_eV": 3.95, "excess_of_the_least_direct_gap_over_the_band_gap_by_DD-RSH-CAM_in_eV": 1.07, "electronic_permittivity_by_r²SCAN": 4.84, "inverse_range_of_the_screening_in_Å⁻¹": 1.27}, "structure": {"cell": {"a": 3.886, "c": 19.825}, "sites": [["Na", "3a", 0, 0, 0], ["Lu", "3b", 0, 0, 0.5], ["S", "6c", 0, 0, 0.2414]], "relaxed_in": "r²SCAN", "starting_structure": "a measured one from the Crystallography Open Database"}, "notes_on_the_results": {"notes": ["The share at long range is the inverse of the electronic permittivity, which by perturbation theory in r²SCAN is 4.84, the mean of the principal values 4.03, 5.24 and 5.24.", "The inverse range, μ = 1.27 Å⁻¹, is fitted to the screening, as calculated at 336 wavevectors in the random-phase approximation on r²SCAN's bands.", "Band gap in DD-RSH-CAM, with spin–orbit coupling: 3.95 eV, indirect, from Γ to the zone-boundary point k = (0, 0.5, 1). The least direct gap is 5.02 eV, at the zone-boundary point k = (0, 0.5, 1). Without the coupling the band gap is 4.01 eV. Here k is in the reciprocal axes of the conventional cell."]}, "run_times": {"this_calculation": ["r²SCAN DFPT permittivity and Born charges with their ground state (4 atoms, 108 k-points, further k-points of its own for the field's response): 9 s on 4 vCPUs (AMD EPYC).", "RPA@r²SCAN dielectric matrix at one q-point with its ground state (4 atoms, 4 k-points, 776 empty bands, 150 eV screening cutoff): 4 s on 4 vCPUs (AMD EPYC).", "DD-RSH-CAM single point (4 atoms, 108 k-points): 27 s on 16 vCPUs (AMD EPYC).", "DD-RSH-CAM's screened stand-in single point with band energies (4 atoms, 108 k-points, bands at 2 k-points): 34 s on 16 vCPUs (AMD EPYC).", "r²SCAN+SOC single point with band energies (4 atoms, 64 k-points, with a search for the band edges over many further k-points): 6 s on 4 vCPUs (AMD EPYC).", "DD-RSH-CAM+SOC single point (4 atoms, 108 k-points): 32 s on 16 vCPUs (AMD EPYC).", "Together these used 26 vCPU-minutes."]}}